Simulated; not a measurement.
{"material": "amorphous SiO₂/largely crystalline HfO₂ with an oxide layer of 50% La and 50% Th", "family": "dipole layers between amorphous silica and largely crystalline hafnia", "design": {"dopant": "Th", "codopant": "La", "share": 50}, "added_cations_1e14_per_cm2": {"La": 3.63, "Th": 3.63}, "method": "Learned potentials made this structure. NEP89 quenched the two films, and PET-MAD relaxed them, and then, with every mass set to 25 u, melted the middle of the stack at 5000 K, held it at 3200 K for 4.5 ps, cooled it to 1400 K in 9 ps and then to 100 K, and relaxed it. r²SCAN at 500 eV (PAW, Γ point, dipole correction) then relaxed it for up to 12 steps, towards 0.12 eV/Å. Atoms tagged 0 stayed where the potentials put them, and those tagged 2 moved as one body. The undoped stacks' and crystalline oxides' values were calculated beforehand in the DFT code, with the same PAW files. A threshold shift is the vacuum step of a blank, which is the same stack with a layer of HfO₂, less this stack's.", "check_against_measurements": "This method missed its check: for six elements, differences between mean shifts were 0.32 V off, where 0.25 was allowed and predicting no change gives 0.44. That supports a large change's direction, and not its size. The other quantities are unchecked. No measured shift was compared for Th.", "limits": "There is no silicon channel, gate metal or fixed charge, and the layer was put at the interface by hand. The potentials have no explicit long-range electrostatics. PET-MAD's energies favour large dipoles more than r²SCAN's do, so it probably exaggerates differences between layers. The slab's free faces can set its gap. The melt's height is fixed by an assumed volume for each oxide, which the added thickness mostly repeats.", "note": "This is one small glass. Its step scatters from glass to glass by 0.6 to 1.2 V, depending on the layer, so only the mean of many is a prediction. A state's shares are as the DFT code divides it among the atoms, and another division would give other shares.", "zero_of_the_shifts": "The blank only adds HfO₂ to HfO₂, which should shift nothing, yet its vacuum step lies 0.26 ± 0.05 V from that of the stack with no layer, for an unknown cause. So the zero of these shifts is unsure by about that much, and those from the blank were mostly more negative than the measured ones.", "threshold_shift_of_all_cells_V": {"mean": -0.472, "standard_error": 0.069, "cells": 128, "mean_from_the_stack_with_no_layer": -0.207}, "r2SCAN": {"vacuum_step_hafnia_less_silica_eV": -1.361, "slab_gap_eV": 4.374, "highest_filled_state_shares": {"O": 0.92, "Si": 0.01, "Hf": 0.01, "La": 0.01, "Th": 0.05}, "lowest_empty_state_shares": {"O": 0.44, "Si": 0.01, "Hf": 0.43, "La": 0.1, "Th": 0.03}, "threshold_shift_V": -0.299, "largest_force_left_eV_per_angstrom": 0.079, "dopants": {"La": {"effective_coordination_number": 5.26, "oxygen_bond_angstrom": 2.426, "share_of_its_oxygens_on_Si": 0.19, "share_of_its_oxygens_on_Hf": 0.71}, "Th": {"effective_coordination_number": 6.29, "oxygen_bond_angstrom": 2.371, "share_of_its_oxygens_on_Si": 0.33, "share_of_its_oxygens_on_Hf": 0.62}}, "Si_O_Si_bridges": 44, "oxygens_on_one_Si": 8, "O_O_bonds": 0}, "structure_from_the_learned_potentials": {"cell_angstrom": [10.5, 10.5, 30.0], "elements": "O O O O O O Si O O O O Si O Si O O O O O O Si Si O O O Si O O Si Si O O Si O O O Si Si O O O Si O Si O Si O O O O O Si Si Si O O Si Si O Si O Si O Si O O O Si O O O Si O Hf Hf O O Hf O Hf Hf O O Hf O O Hf O O O O O Hf Hf Hf O O O O O O Hf O Hf O O O Hf O Hf O Hf Hf Hf O O Hf O O O O O O Hf O O O O O O O O Hf O O O Hf Hf O O Hf Hf O O La Th O O O La O O O O O O O Th La O La Th O O O Th", "tags": "0111001010010010101010111001010000101100101101000110011100100100110111011222112211222222211111112221222212221112211111212111122211211221212221111111111111111111111111", "positions_angstrom": [[5.513, 0.102, 5.795], [10.002, 0.608, 10.187], [10.255, 6.023, 12.336], [6.163, 7.219, 10.677], [1.048, 9.253, 6.558], [4.401, 6.578, 8.683], [4.397, 3.753, 9.989], [0.268, 1.223, 5.754], [5.425, 0.979, 12.734], [9.171, 1.807, 7.74], [7.974, 6.078, 5.625], [5.19, 2.578, 12.628], [6.774, 4.021, 6.604], [9.333, 6.546, 8.367], [7.978, 0.247, 12.316], [2.059, 8.61, 8.872], [7.752, 5.75, 11.832], [5.366, 3.629, 8.685], [9.423, 6.58, 9.946], [2.837, 3.448, 9.245], [5.076, 7.729, 9.622], [8.251, 4.642, 6.404], [4.975, 5.035, 10.877], [6.573, 3.41, 12.562], [5.802, 4.142, 16.61], [6.03, 10.327, 8.809], [4.247, 4.987, 6.641], [6.264, 0.002, 10.405], [10.263, 1.562, 8.892], [2.379, 8.465, 10.427], [8.074, 7.434, 7.812], [4.642, 2.486, 6.386], [9.298, 1.867, 6.12], [9.106, 3.44, 5.682], [10.431, 0.034, 12.689], [2.879, 0.58, 6.294], [6.39, 10.386, 12.059], [1.34, 5.911, 12.053], [4.71, 0.629, 8.268], [7.489, 8.835, 5.699], [4.49, 3.131, 14.01], [4.408, 0.924, 6.678], [1.791, 7.111, 11.073], [0.703, 0.446, 11.295], [7.22, 0.104, 7.755], [1.864, 6.557, 14.981], [5.75, 8.758, 8.572], [9.016, 5.047, 7.793], [2.831, 7.26, 6.738], [1.477, 1.889, 11.369], [1.772, 9.777, 11.118], [1.318, 0.357, 6.674], [1.547, 7.996, 7.464], [1.6, 3.212, 10.331], [7.842, 2.338, 14.987], [1.594, 4.467, 11.354], [7.268, 7.373, 6.379], [4.265, 6.544, 7.061], [6.202, 9.027, 12.917], [5.257, 3.793, 7.073], [1.049, 0.831, 8.211], [6.087, 5.954, 11.719], [5.643, 7.14, 6.419], [7.098, 10.354, 6.143], [4.37, 2.657, 11.187], [3.974, 8.468, 10.562], [0.276, 7.023, 7.747], [9.028, 9.605, 12.77], [5.744, 6.151, 13.296], [0.248, 3.025, 9.449], [8.124, 0.929, 5.482], [9.034, 6.685, 11.502], [1.352, 2.481, 15.437], [0.452, 1.874, 24.088], [0.453, 7.129, 24.086], [5.705, 3.027, 24.509], [5.147, 8.735, 17.089], [0.942, 1.332, 17.083], [9.207, 8.278, 24.511], [9.204, 9.714, 22.982], [0.258, 0.5, 20.366], [7.822, 4.764, 18.679], [2.198, 8.276, 24.512], [7.452, 7.13, 24.091], [7.452, 0.624, 22.501], [3.952, 0.624, 22.499], [2.203, 4.463, 22.989], [5.703, 8.278, 24.518], [9.203, 5.836, 24.459], [5.847, 4.989, 20.661], [1.586, 9.834, 16.609], [2.115, 6.803, 19.703], [4.496, 0.284, 16.863], [5.64, 8.854, 19.159], [7.327, 0.968, 20.42], [9.142, 9.76, 20.785], [7.456, 3.351, 22.695], [3.953, 5.876, 22.504], [0.456, 5.867, 22.506], [9.481, 7.137, 20.205], [0.454, 3.341, 22.697], [3.952, 7.126, 24.09], [5.7, 0.586, 24.456], [2.202, 9.711, 22.981], [2.05, 10.198, 20.796], [0.453, 8.591, 22.688], [2.206, 5.834, 24.461], [5.704, 4.467, 22.985], [1.524, 5.28, 15.968], [6.041, 3.57, 18.565], [0.956, 2.039, 19.188], [5.702, 9.715, 22.987], [9.207, 4.465, 22.988], [7.701, 5.933, 20.338], [4.523, 7.265, 19.444], [9.254, 4.608, 20.869], [9.529, 3.222, 19.173], [5.79, 9.952, 20.87], [2.201, 3.023, 24.517], [0.144, 4.899, 18.654], [3.953, 3.349, 22.7], [3.982, 10.123, 18.736], [2.162, 4.543, 20.922], [3.834, 5.576, 20.258], [7.681, 6.468, 15.678], [9.202, 0.584, 24.455], [3.954, 8.598, 22.702], [0.452, 0.617, 22.503], [5.763, 2.222, 20.298], [7.322, 10.167, 18.833], [7.452, 5.877, 22.507], [9.291, 4.512, 14.735], [8.957, 8.723, 18.913], [9.203, 3.026, 24.514], [5.701, 5.836, 24.459], [9.23, 1.868, 20.687], [7.453, 1.88, 24.084], [0.549, 5.852, 20.37], [7.452, 8.598, 22.7], [2.202, 0.582, 24.453], [3.952, 1.876, 24.085], [10.213, 9.054, 15.976], [4.081, 4.165, 18.834], [6.033, 0.026, 15.543], [3.369, 3.669, 15.997], [6.878, 4.428, 14.562], [9.78, 2.768, 17.203], [2.125, 5.995, 13.463], [5.601, 1.696, 17.588], [2.643, 8.075, 17.837], [3.113, 7.295, 15.647], [7.23, 7.562, 19.223], [9.012, 8.286, 11.826], [10.187, 10.376, 18.443], [8.829, 9.099, 14.289], [9.973, 0.582, 15.724], [10.317, 7.727, 17.619], [7.837, 1.01, 16.735], [3.595, 1.429, 20.195], [2.994, 1.641, 17.179], [10.018, 2.427, 14.147], [9.748, 5.548, 16.567], [8.325, 9.095, 16.791], [0.442, 7.38, 15.044], [7.751, 2.263, 18.74], [6.556, 8.314, 15.037]]}, "structure_after_r2SCAN": {"cell_angstrom": [10.5, 10.5, 30.0], "elements": "O O O O O O Si O O O O Si O Si O O O O O O Si Si O O O Si O O Si Si O O Si O O O Si Si O O O Si O Si O Si O O O O O Si Si Si O O Si Si O Si O Si O Si O O O Si O O O Si O Hf Hf O O Hf O Hf Hf O O Hf O O Hf O O O O O Hf Hf Hf O O O O O O Hf O Hf O O O Hf O Hf O Hf Hf Hf O O Hf O O O O O O Hf O O O O O O O O Hf O O O Hf Hf O O Hf Hf O O La Th O O O La O O O O O O O Th La O La Th O O O Th", "tags": "0111001010010010101010111001010000101100101101000110011100100100110111011222112211222222211111112221222212221112211111212111122211211221212221111111111111111111111111", "positions_angstrom": [[5.513, 0.102, 5.795], [10.009, 0.576, 10.164], [10.249, 6.086, 12.316], [6.208, 7.148, 10.601], [1.048, 9.253, 6.558], [4.401, 6.578, 8.683], [4.37, 3.75, 9.962], [0.268, 1.223, 5.754], [5.412, 0.993, 12.684], [9.171, 1.807, 7.74], [7.974, 6.078, 5.625], [5.136, 2.576, 12.545], [6.774, 4.021, 6.604], [9.333, 6.546, 8.367], [7.967, 0.269, 12.297], [2.059, 8.61, 8.872], [7.737, 5.751, 11.856], [5.366, 3.629, 8.685], [9.418, 6.479, 9.934], [2.837, 3.448, 9.245], [5.093, 7.716, 9.613], [8.251, 4.642, 6.404], [4.903, 5.04, 10.85], [6.481, 3.469, 12.406], [5.61, 4.166, 16.438], [6.03, 10.327, 8.809], [4.247, 4.987, 6.641], [6.283, 0.049, 10.377], [10.263, 1.562, 8.892], [2.407, 8.448, 10.416], [8.074, 7.434, 7.812], [4.642, 2.486, 6.386], [9.298, 1.867, 6.12], [9.106, 3.44, 5.682], [10.412, -0.05, 12.622], [2.879, 0.58, 6.294], [6.376, 10.405, 12.017], [1.314, 5.9, 11.98], [4.71, 0.629, 8.268], [7.489, 8.835, 5.699], [4.431, 3.127, 13.91], [4.408, 0.924, 6.678], [1.789, 7.09, 11.008], [0.718, 0.402, 11.262], [7.22, 0.104, 7.755], [1.896, 6.639, 14.802], [5.75, 8.758, 8.572], [9.016, 5.047, 7.793], [2.831, 7.26, 6.738], [1.458, 1.863, 11.352], [1.822, 9.766, 11.118], [1.318, 0.357, 6.674], [1.547, 7.996, 7.464], [1.594, 3.188, 10.314], [7.665, 2.313, 14.775], [1.527, 4.447, 11.314], [7.268, 7.373, 6.379], [4.265, 6.544, 7.061], [6.164, 9.008, 12.771], [5.257, 3.793, 7.073], [1.049, 0.831, 8.211], [6.065, 5.915, 11.673], [5.643, 7.14, 6.419], [7.098, 10.354, 6.143], [4.304, 2.625, 11.126], [4.0, 8.437, 10.573], [0.276, 7.023, 7.747], [8.986, 9.561, 12.646], [5.676, 6.18, 13.23], [0.236, 3.018, 9.443], [8.124, 0.929, 5.482], [9.007, 6.682, 11.467], [1.144, 2.557, 15.242], [0.226, 1.749, 23.77], [0.227, 7.004, 23.768], [5.48, 2.902, 24.191], [5.003, 8.687, 16.853], [0.765, 1.31, 16.81], [8.981, 8.154, 24.193], [8.978, 9.589, 22.664], [0.025, 0.38, 20.052], [7.658, 4.688, 18.393], [1.972, 8.152, 24.194], [7.226, 7.005, 23.773], [7.226, 0.5, 22.183], [3.726, 0.5, 22.181], [1.977, 4.338, 22.671], [5.477, 8.153, 24.2], [8.977, 5.711, 24.141], [5.639, 4.882, 20.293], [1.449, 9.834, 16.359], [1.908, 6.698, 19.402], [4.302, 0.234, 16.584], [5.438, 8.771, 18.879], [7.07, 0.882, 20.132], [8.931, 9.624, 20.48], [7.23, 3.226, 22.376], [3.727, 5.751, 22.186], [0.23, 5.743, 22.188], [9.279, 7.014, 19.862], [0.228, 3.217, 22.379], [3.726, 7.002, 23.772], [5.474, 0.462, 24.138], [1.976, 9.587, 22.663], [1.815, 10.083, 20.474], [0.227, 8.467, 22.37], [1.98, 5.71, 24.142], [5.478, 4.342, 22.667], [1.558, 5.462, 15.916], [5.84, 3.528, 18.346], [0.761, 1.934, 18.928], [5.476, 9.59, 22.669], [8.981, 4.34, 22.67], [7.509, 5.846, 20.022], [4.308, 7.184, 19.148], [9.046, 4.502, 20.574], [9.309, 3.115, 18.908], [5.579, 9.852, 20.583], [1.975, 2.899, 24.199], [-0.019, 4.756, 18.381], [3.727, 3.225, 22.382], [3.788, 10.062, 18.446], [1.947, 4.428, 20.613], [3.604, 5.485, 19.942], [7.611, 6.38, 15.538], [8.976, 0.459, 24.137], [3.728, 8.473, 22.384], [0.226, 0.493, 22.185], [5.5, 2.126, 20.024], [7.104, 10.098, 18.548], [7.226, 5.752, 22.189], [9.194, 4.453, 14.521], [8.735, 8.63, 18.614], [8.977, 2.901, 24.196], [5.475, 5.711, 24.141], [9.003, 1.741, 20.399], [7.227, 1.756, 23.766], [0.349, 5.745, 20.068], [7.226, 8.474, 22.382], [1.976, 0.457, 24.135], [3.726, 1.752, 23.767], [10.083, 9.034, 15.753], [3.823, 4.067, 18.528], [5.883, -0.05, 15.319], [3.23, 3.66, 15.873], [6.776, 4.409, 14.461], [9.55, 2.629, 16.968], [2.146, 5.921, 13.36], [5.384, 1.664, 17.289], [2.477, 8.032, 17.576], [3.165, 7.421, 15.362], [7.015, 7.48, 18.948], [8.964, 8.308, 11.624], [9.974, 10.272, 18.13], [8.744, 8.945, 14.106], [9.803, 0.545, 15.446], [10.162, 7.656, 17.348], [7.645, 0.953, 16.484], [3.315, 1.392, 19.854], [2.805, 1.601, 16.949], [9.832, 2.368, 13.88], [9.704, 5.526, 16.324], [8.142, 9.036, 16.536], [0.49, 7.47, 14.798], [7.503, 2.205, 18.498], [6.392, 8.21, 14.889]]}, "run_times": ["melt and quench of 2 cells with the learned potential PET-MAD, 64 runs (166 atoms): 2,621 to 6,286 s each on 4 vCPUs (AMD EPYC, Intel Xeon).", "r²SCAN relaxation, 128 runs (166 atoms): 142 to 2,035 s each on 16 vCPUs (AMD EPYC, Intel Xeon).", "HSE06 single point, 4 runs (166 atoms): 445 to 639 s each on 16 vCPUs (AMD EPYC)."]}